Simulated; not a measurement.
{"film": "hydrogenated amorphous silicon carbonitride (SiCN:H) with 21% H", "guest": "Cs", "method": "Plane-wave PAW DFT in our DFT code, at Γ, in fixed periodic cells with one added atom of the guest. Many starts were proposed by a learned potential, and r²SCAN found every structure here, with a cutoff of 330 eV, coarse grids and a held total spin. Energies are single points at those structures, with a free spin and the program's search for lower electronic states, in r²SCAN, r²SCAN+rVV10 and PBEsol at 570 eV, and in HSE06 and DD-PBE0 at 510 eV. (The cutoffs are smooth, and the program's warnings quote their upper ends, 10% higher.) Another method may prefer another site, spin or path than r²SCAN's. DD-PBE0 is PBE0 with 1/ε∞ of exact exchange, here 0.23. A full shell with a wide gap was tested for a magnetic state only in r²SCAN. There is no spin–orbit coupling, and no thermal or zero-point term. A cell's highest filled and lowest empty Kohn–Sham levels are given where they lie at the guest, shifted for its images, which can put them outside the gap.", "cells": "The film is modelled by 5 periodic cells, with no surface, which were chosen from 12 for a low energy and a wide gap. Each was built from chosen groups, with no dangling bond, by Wooten, Winer and Weaire's bond switching on our own rough springs, at a chosen 2.35 g/cm³, so its chemistry is assumed, and a deposited film has more defects. The learned potential PET-MAD-S 1.6 then relaxed each, with or without a brief anneal, and kept whichever of 60 or more local disturbances lowered it, and r²SCAN+rVV10 relaxed it to zero stress. This record uses 2 of them. Once relaxed, the first has one twofold N.", "check_against_measurements": "We found no measured energy of solution or charge level to check these against. Ten ions' bonds in silica, two silicate glasses and As₂Se₃ were a mean of 3.7% from those in X-ray absorption, and mostly too long, which missed our mark of 3%. The measured ions have compensating charges nearby, which these lack, and six are in a glass of another composition.", "known_errors": "Cells scatter by a median 0.14 eV, and in 10 trials another seed's first search moved the stablest energy by a mean of 0.15 eV (each about 6% of a typical one), and at worst by 0.65 eV. In cells four times as large, 9 energies at charge +1 moved by a mean of 0.02 eV (about 1%), 16 at +2 by 0.10 eV (2%), and 10 at higher charges by 0.25 eV (5%), and at worst by 0.53 eV. About a tenth of charged sites have a potential that is centred away from the guest, and can be further off. VASP's r²SCAN, at the same structures, differed from 21 energies of solution by a mean of 0.04 eV (1.5%). A search twice as hard found a site over 0.1 eV lower for 16 of 81 charges, and ended that much higher for 3. Real films have rarer and deeper sites, and other defects, than a few small cells do, and their density may differ.", "film_alone": {"atoms_in_a_cell": {"Si": 46, "N": 32, "C": 26, "H": 28}, "density_g_per_cm3": 2.51, "r²SCAN_permittivity_at_Γ_as_a_median_of_three_cells": {"static": 7.48, "optical": 4.29}, "gap_at_Γ_eV": {"r²SCAN": 3.16, "r²SCAN+rVV10": 3.14, "PBEsol": 2.68, "HSE06": 3.91, "DD-PBE0": 4.5}, "flaws_summed_over_these_cells": {"N with 2 bonds": 1, "C with 5 bonds": 1, "Si with 5 bonds": 1, "N with 4 bonds": 1}}, "definitions": "An energy of solution is that of moving one atom from its own crystal (bcc Cs, relaxed in each semilocal method on a dense mesh), or from the vacuum, to the lowest site found in a cell. Any electrons go to or from the middle of that method's gap. A real contact sets another Fermi level, and each eV higher adds the charge × 1 eV, so a negative energy needn't mean that the metal dissolves. A charge is the whole cell's, and needn't be the guest's oxidation state. Its images are corrected by Kumagai and Oba's scheme. Charges from 0 to +1 were tried. A learned potential relaxed over 100 starts in a cell, in its voids and its bonds, and at each charge r²SCAN relaxed the lowest few and some others. The guest replaces no atom, so a slow reaction with the film could end lower. A charge has values only if r²SCAN leaves no loose electron, hole or spin in the film in at least half of the cells, though the film's own bonds may take up or give a pair of electrons. A level under 0 or over the gap lies in a band. Two of the film's atoms count as bonded up to 0.33 Å over their covalent radii's sum, unless both are Si, Ge, B or P and they share two or more N, O or C neighbours. A bond is listed as broken or made only if their distance also changes by over 0.5 Å, and a metal's contacts with metals, Si or Ge aren't listed.", "stablest_charge_at_mid-gap": {"r²SCAN": "+1", "r²SCAN+rVV10": "+1", "PBEsol": "+1", "HSE06": "+1", "DD-PBE0": "+1"}, "its_mean_energy_of_solution_eV": {"from_its_crystal": {"r²SCAN": -0.69, "r²SCAN+rVV10": -1.05, "PBEsol": -0.65}, "from_the_free_atom": {"r²SCAN": -1.36, "r²SCAN+rVV10": -1.82, "PBEsol": -1.42, "HSE06": -1.2, "DD-PBE0": -1.21}}, "references'_moments_μB": {"the_free_atom": 1.0}, "methods_agree_on": {"the_sign_from_its_crystal": true, "the_sign_from_the_free_atom": true}, "by_charge": {"+1": {"mean_from_its_crystal_eV": {"r²SCAN": -0.69, "r²SCAN+rVV10": -1.05, "PBEsol": -0.65}, "mean_from_the_free_atom_eV": {"r²SCAN": -1.36, "r²SCAN+rVV10": -1.82, "PBEsol": -1.42, "HSE06": -1.2, "DD-PBE0": -1.21}, "r²SCAN_lowest_sites": {"cell 1": {"from_its_crystal_eV": -0.33, "charge_correction_in_that_eV": 0.29, "film's_bonds_changed": {"broken": {"Si–C": 2, "Si–N": 2, "Si–H": 1}, "made": {"Si–N": 3, "Si–C": 1, "Si–H": 1}}, "neighbours_Å": "H 2.56, H 2.69, H 2.75, H 2.77, H 2.82, N 2.97, N 3.10, N 3.41, N 3.62, N 3.63", "guest's_Bader_charge_e": 0.83, "cell's_moment_μB": 0, "atoms_within_3.6_Å_of_the_guest_xyz": "H -0.77 2.31 0.79; H 1.47 -1.37 -1.78; H -0.94 -1.92 1.73; H -2.07 -1.41 -1.18; H 0.19 -2.50 -1.28; N -1.12 1.97 1.69; N 2.15 -1.20 1.66; C 0.67 -2.02 -2.13; H 1.59 -2.05 1.70; N 0.88 1.93 -2.27; C -2.24 -0.96 -2.17; H -2.61 0.04 -2.00; N 2.75 1.96 -0.48; Si -0.65 -1.06 -3.20; Si 1.47 2.96 -1.14"}, "cell 2": {"from_its_crystal_eV": -1.05, "charge_correction_in_that_eV": 0.33, "film's_bonds_changed": "none", "neighbours_Å": "H 2.46, H 2.56, H 3.07, N 3.12, H 3.12, N 3.22, N 3.43, N 3.50", "guest's_Bader_charge_e": 0.86, "cell's_moment_μB": 0, "atoms_within_3.6_Å_of_the_guest_xyz": "H -0.15 2.29 0.89; H 0.87 -2.26 -0.84; H -1.23 0.83 2.69; N -1.73 0.22 -2.58; H 3.09 -0.19 -0.35; N -2.82 -1.34 0.77; H -1.09 -0.31 -3.17; H 0.85 -0.03 -3.27; N -2.93 1.75 0.37; N -0.75 -2.06 2.73"}}}}, "charges_with_no_value": {"0": "In r²SCAN much of the spin lies in the film, away from the guest, in most or all of the cells."}, "doubts": ["Some of these results are doubtful; see the notes after them."], "notes_on_the_results": {"doubts": ["At charge +1 in cell 1, the guest binds to or undoes a flaw of the cell's own (C with 5 bonds, N with 2 bonds), which may hold some of the charge, and may be rarer in a real film.", "At charge +1 in cell 1, the film ends 1.92 eV lower in r²SCAN once the guest is taken out again, and that gain isn't counted."]}, "run_times": ["the guest's starting places, by geometry alone, 2 runs: 11 to 12 s each on 4 vCPUs (AMD EPYC 9755).", "relaxations with a learned potential, and not DFT, 8 runs (133 atoms): 4 to 33 s each on one shared H100.", "relaxations at each charge, in r²SCAN at the searches' cutoff, in our DFT code, 2 runs (133 atoms): 46 to 49 s each on one H100.", "single points in r²SCAN, then r²SCAN+rVV10, then PBEsol, with the search for lower states, in our DFT code, 4 runs (132 to 133 atoms): 62 to 95 s each on 8 vCPUs (AMD EPYC, AMD EPYC 9755).", "single points in HSE06, then DD-PBE0, with the search for lower states, in our DFT code, 2 runs (132 atoms): 12 s each on one H200.", "relaxations at each charge, in r²SCAN at the searches' cutoff, in our DFT code: 1 s on 4 vCPUs (AMD EPYC 9755).", "relaxations of the film with the guest taken out, in r²SCAN at the searches' cutoff, in our DFT code, 3 runs (132 atoms): 42 to 102 s each on 4 vCPUs (AMD EPYC 9755).", "single points in r²SCAN, with the search for lower states, in our DFT code, 3 runs (132 atoms): 52 to 65 s each on 8 vCPUs (AMD EPYC 9755).", "single points in HSE06, then DD-PBE0, with the search for lower states, in our DFT code, 2 runs (133 atoms): 18 to 21 s each on one H100.", "the free atom in r²SCAN, in our DFT code (1 atoms): 30 s on 8 vCPUs (AMD EPYC).", "the free atom in r²SCAN+rVV10, in our DFT code (1 atoms): 37 s on 8 vCPUs (AMD EPYC).", "the free atom in PBEsol, in our DFT code (1 atoms): 22 s on 8 vCPUs (AMD EPYC).", "the free atom in HSE06, in our DFT code (1 atoms): 32 s on 8 vCPUs (AMD EPYC).", "the free atom in DD-PBE0, in our DFT code (1 atoms): 49 s on 8 vCPUs (AMD EPYC 9755).", "the guest's own crystal, relaxed in r²SCAN, in our DFT code (1 atoms): 26 s on 8 vCPUs (AMD EPYC).", "the guest's own crystal, relaxed in r²SCAN+rVV10, in our DFT code (1 atoms): 19 s on 8 vCPUs (AMD EPYC).", "the guest's own crystal, relaxed in PBEsol, in our DFT code (1 atoms): 12 s on 8 vCPUs (AMD EPYC)."]}